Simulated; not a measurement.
{"formula": "Gd2YTe4", "space_group": "P2/m", "property": "relaxed structure and formation energy", "method": {"name": "r²SCAN+rVV10", "program": "dft"}, "notes": ["A learned potential took the relaxation's first steps, and DFT finished it. No distortion of lower symmetry was looked for, except any that an order of spins or orbitals brings, so the crystal may be unstable against one.", "The values with spin–orbit coupling rest on a further run, with no atom moved and the spins started along c. All the others leave it out.", "The hull is built from a list of measured and predicted phases of these elements, in the same method. Most of those were relaxed by a learned potential and then loosely by DFT, which in a few left the potential's cell as it was.", "In our tests the cohesive energies of 22 transition metals missed by 0.4 eV per atom on average, and a compound carries its elements' errors in proportion.", "The states at the Fermi level are averaged over about 0.1 eV.", "A label such as Gd1 counts that element's sites, in the structure's order.", "Our list of phases has no other structure of this formula, so none was compared."], "caution": "Some of these results are doubtful; see the notes after them.", "structure": {"cell": {"a": 7.482, "b": 4.351, "c": 7.488, "beta": 108.65}, "sites": [["Gd", "1a", 0, 0, 0], ["Gd", "1f", 0, 0.5, 0.5], ["Y", "1e", 0.5, 0.5, 0], ["Te", "2m", 0.2601, 0, 0.7434], ["Te", "2n", 0.2549, 0.5, 0.2529]], "relaxed_in": "r²SCAN+rVV10", "before_relaxation": {"source": "a guess, made by putting other elements into another crystal's structure, and relaxing or resizing it with learned potentials", "space_group": "P2/m", "cell": {"a": 7.523, "b": 4.387, "c": 7.572, "beta": 108.46}, "sites": [["Gd", "1a", 0, 0, 0], ["Gd", "1f", 0, 0.5, 0.5], ["Y", "1e", 0.5, 0.5, 0], ["Te", "2m", 0.2594, 0, 0.7447], ["Te", "2n", 0.2515, 0.5, 0.2497]]}}, "values": {"formation_energy_eV_per_atom": -1.66, "energy_above_hull_meV_per_atom": 0, "cohesive_energy_eV_per_atom": 4.94, "band_gap_eV": 0.0, "states_at_fermi_level_per_eV_per_atom": 0.26, "unenhanced_sommerfeld_coefficient_mJ_per_K2_per_mol_of_atoms": 0.62, "density_g_per_cm3": 6.57, "volume_Å3_per_atom": 32.99, "magnetic_order": "antiferromagnetic", "kind_of_order_is_decided_in_this_method": true, "net_moment_μB_per_formula_unit": 0.0, "formation_energy_with_spin_orbit_eV_per_atom": -1.652, "band_gap_with_spin_orbit_eV": 0.0, "states_at_fermi_level_with_spin_orbit_per_eV_per_atom": 0.27, "dimensions_of_bonding": 3, "is_polar": false, "nearest_neighbours_Å": {"Y–Te": 3.03, "Gd–Te": 3.05}, "neighbours": {"Gd1": "6 Te (4 at 3.11 and 2 at 3.14 Å) [GdTe₆ octahedron]", "Gd2": "6 Te (2 at 3.05 and 4 at 3.09 Å) [GdTe₆ octahedron]", "Y": "6 Te (2 at 3.03 and 4 at 3.07 Å) [YTe₆ octahedron]", "Te1": "2 Y at 3.07 Å and 3 Gd (2 at 3.09 and 1 at 3.14 Å)", "Te2": "1 Y at 3.03 Å and 3 Gd (1 at 3.05 and 2 at 3.11 Å)"}, "lowest_mixture_of_other_formulas": [{"formula": "GdY2Te4", "space_group": "Imma", "share_of_atoms": 0.5, "formation_energy_eV_per_atom": -1.675, "structure_is_by_analogy": true}, {"formula": "Gd2Te3", "space_group": "Pnma", "share_of_atoms": 0.357, "formation_energy_eV_per_atom": -1.648, "structure_is_from": "the Materials Project"}, {"formula": "GdTe", "space_group": "P-6m2", "share_of_atoms": 0.143, "formation_energy_eV_per_atom": -1.622, "structure_is_from": "the Materials Project"}], "energy_above_that_mixture_meV_per_atom": -2}, "notes_on_the_results": {"notes": ["Through its 6 Te, Gd1 shares edges with 6 Gd and 4 Y. Through its 6 Te, Gd2 shares edges with 6 Gd and 2 Y, and corners with 6 Y. Through its 6 Te, Y shares edges with 6 Gd and 2 Y, and corners with 6 Gd.", "The formation energy is relative to ferromagnetic hcp Gd, hcp Y (ferromagnetic in r²SCAN+rVV10, unlike the real metal; the moments lower that metal by about 40 meV per Y atom) and trigonal Te.", "The relaxed crystal is itself among the listed phases, one built by analogy with a form of CaY₂Te₄.", "Its electrons could fill whole bands, but these overlap the next by at least 1.19 eV.", "r²SCAN+rVV10 can choose the wrong magnetic order in a metal."], "on_the_method": {"known_error": "On compounds with a large volume per atom in our tests, it missed measured formation enthalpies by 0.06 eV per atom and volumes by 1.7% on average. Its competing phases and elements may have used any of our builds. Put on one zero, their energies agreed within 0.13 meV per atom in nine of ten, but about one magnetic run in fifty ended in another state."}}, "run_times": {"relaxation_and_ground_state": ["The learned potential PET-OMat, first guess at the structure, which DFT may not use (7 atoms): 6 s on 4 vCPUs (Intel Xeon).", "r²SCAN+rVV10 single point (7 atoms, 48 k-points, spin-polarised): 15 s on 4 vCPUs (Intel Xeon).", "r²SCAN+rVV10 single point, 15 runs (spin-polarised): from 9 s (7 atoms, 128 k-points, light settings) to 70 s (28 atoms, 32 k-points, light settings) on 16 vCPUs (Intel Xeon), summing to 7.3 min.", "r²SCAN+rVV10 relaxation (7 atoms, 168 k-points, spin-polarised, 5 steps): 13 s on 16 vCPUs (AMD EPYC).", "r²SCAN+rVV10 single point with band energies (14 atoms, 210 k-points, bands at 176 k-points, spin-polarised): 76 s on 16 vCPUs (Intel Xeon).", "r²SCAN+rVV10 single point with density of states (14 atoms, 40 k-points, 320-point k-mesh for the density of states, spin-polarised): 47 s on 16 vCPUs (Intel Xeon).", "r²SCAN+rVV10+SOC single point with density of states (14 atoms, 40 k-points, 320-point k-mesh for the density of states): 2.7 min on 16 vCPUs (Intel Xeon).", "Together these used 3.3 vCPU-hours."]}}